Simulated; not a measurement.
{"formula": "Co2RuIr9", "space_group": "P4/mmm", "property": "Mössbauer parameters", "of": {"nucleus": "99Ru"}, "method": {"name": "r²SCAN", "program": "dft", "known_error": "In our tests its isomer shifts missed 11 measured ones by 0.06 mm/s on average, of a range of 1.9."}, "notes": ["The parameters are for atoms at rest. Velocities are for the γ ray of 89.4 keV. The coupling is eQVzz, for the excited level's tabulated quadrupole moment Q of +231 mb (Stone, IAEA, INDC(NDS)-0833, 2021).", "The hyperfine field rests on the calculated magnetic order, leaves out its orbital and dipolar parts, which can be as large, and isn't given as a value. In our tests on two oxides, with parallel spins, it was 0.9 and 2.9 times the measured one.", "The isomer shift is against Ru metal, from the density at the nucleus by a straight line that is fitted to the measured shifts of 11 sites. Four of those are complex ions, which we calculated in salts of our own choice. We haven't compared this nucleus's calculated couplings with measured ones.", "Spin–orbit coupling is left out, which can move the gradients at and beside Ir. In our tests it moved some heavy elements' by next to nothing, and Bi's in Bi₂Se₃ by over half.", "The gradients are those of the magnetic state, whose order, uneven filling of the orbitals or slight distortion can give a site a gradient or an asymmetry that the structure's symmetry forbids.", "The remaining notes are on the crystal's structure and ground state.", "r²SCAN puts the magnetic metals Cr, Fe and Co too low in energy beside many of their compounds, so one that has been made can seem unstable, most of all where that element is among its competing phases.", "r²SCAN can give a metal moments that are too large, or that the real one lacks, and can choose the wrong order."], "caution": "Some of these results are doubtful; see the notes after them.", "structure": {"cell": {"a": 3.798, "c": 11.404}, "sites": [["Co", "2g", 0, 0, 0.3383], ["Ru", "1a", 0, 0, 0], ["Ir", "1c", 0.5, 0.5, 0], ["Ir", "2e", 0, 0.5, 0.5], ["Ir", "2h", 0.5, 0.5, 0.3334], ["Ir", "4i", 0, 0.5, 0.1673]], "relaxed_in": "r²SCAN", "starting_structure": "a calculated one from the Alexandria database"}, "values": {"sites": {"Ru": {"isomer_shift_mm_per_s": -0.17, "quadrupole_coupling_mm_per_s": -0.04, "Vzz_1e21_V_per_m2": -0.54, "asymmetry": 0.17, "Vzz_axis": "along c", "contact_hyperfine_field_T": null}}}, "ground_state": {"method": "r²SCAN", "program": "dft", "energy_above_hull_meV_per_atom": 26, "magnetic_order": "antiferromagnetic"}, "notes_on_the_results": {"notes": ["At Ru, a coarser mesh of k-points changes the quadrupole coupling by 0.01 mm/s.", "At Ru the calculation gives a contact hyperfine field of size 2.2 T.", "By Löwdin's projections, Ru's d orbitals hold 7.20 electrons, and dxy + dx²−y² − (dxz + dyz)/2 − dz² is 0.00, with z along the axis of Vzz. These counts move charge from anions to cations, so they compare only between sites with like neighbours, and to about 0.03 electron. A positive imbalance makes Vzz more positive, but uneven p orbitals, which aren't counted, often outweigh it."]}, "run_times": {"this_property": ["r²SCAN single point with electric field gradients, 2 runs (24 atoms, spin-polarised): 94 s (320 k-points) and 2.6 min (576 k-points) on 16 vCPUs (AMD EPYC).", "r²SCAN single point (24 atoms, 400 k-points, spin-polarised): 2.0 min on 16 vCPUs (AMD EPYC).", "Together these used 98 vCPU-minutes."]}}